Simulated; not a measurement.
{"formula": "Ca2Ag3Zn", "space_group": "Fmmm", "property": "orbital make-up of the electronic states", "method": {"name": "r²SCAN, with Löwdin's projections of the states", "program": "our DFT code", "known_error": "In our tests on 61 crystals, our DFT code and VASP agreed within 0.05 eV on a centre and 1 point on a share nine times in ten, but another choice of orbitals often changes a share by 10 to 60% of itself, and typically moves a centre by 0.1 eV, or by 0.3 for an early metal's d and 0.7 for a metal's p."}, "notes": ["Our DFT code projects the states on free atoms' orbitals, made orthogonal by Löwdin's method, and our own script averages over energy, so counts and shares are approximate.", "A shell's centre is the mean energy of the middle 80% of its filled states, over all its element's atoms, and its marks are the means around their 10% and 90% points. Its count includes its share of the bonds, so a formally empty shell has one too.", "In our tests against measurement (in arXiv:1505.05245 and arXiv:2007.11150), r²SCAN put the d states of Zn and Cd 1.6 to 3.2 eV too high.", "Energies are from the Fermi level, and states are counted down to −12 eV, or −17 for Zn 3d. A shell may have gaps between its marks, so its centre is a mean and needn't be a level. Weight in a distant band can pull a mark far out, and the centre too.", "Densities of states are of both spins, and are converged to about 5%, except beside narrow peaks and in dips. Those at the Fermi level are averaged over about 0.1 eV, so beside a steep edge they take in its tail.", "The empty d shell of Ca is projected on for the shares, and not for the counts.", "The d shell of Ca is wide enough to take in part of the neighbours' states, so its weight at the Fermi level can be too high."], "caution": "Some of these results are doubtful; see the notes after them.", "values": {"filled_shells": {"Ag 4d": {"electrons_per_atom": 9.9, "centre_eV": -5.04, "lower_mark_eV": -5.8, "upper_mark_eV": -4.3}, "Zn 3d": {"electrons_per_atom": 10.0, "centre_eV": -7.53, "lower_mark_eV": -7.6, "upper_mark_eV": -7.2}}, "states_at_the_fermi_level_per_eV_per_atom": 0.48, "mean_states_per_eV_per_atom_in_ranges_from_the_fermi_level": {"−1.5 to 0 eV": 0.33, "−0.3 to 0 eV": 0.42, "0 to 0.3 eV": 0.58, "0 to 1.5 eV": 0.56}, "shares_at_the_fermi_level_percent": {"Ca 3d": 32, "Ag 4d": 3, "the rest": 65}, "states_at_the_fermi_level_per_eV_per_atom_of_its_element": {"Ca 3d": 0.45, "Ag 4d": 0.028, "Zn 3d": 0.005}}, "structure": {"cell": {"a": 7.418, "b": 9.254, "c": 16.072}, "sites": [["Ca", "8f", 0.25, 0.25, 0.25], ["Ca", "8g", 0.2477, 0, 0], ["Ag", "8i", 0, 0, 0.1713], ["Ag", "16m", 0, 0.243, 0.4145], ["Zn", "8i", 0, 0, 0.333]], "relaxed_in": "r²SCAN", "starting_structure": "a calculated one from the Alexandria database"}, "ground_state": {"method": "r²SCAN", "program": "our DFT code", "energy_above_hull_meV_per_atom": 33, "magnetic_order": "none"}, "notes_on_the_results": {"notes": ["Within 1.5 eV of the Fermi level the density of states, per eV and atom and averaged over about 0.1 eV, is highest (0.72) at +0.80 eV. Within 1.5 eV of the Fermi level it is lowest (0.28) at −1.45 eV.", "The rest of the states lies in shells that aren't named, such as most elements' outer s, or in no orbital, as between the atoms. At the Fermi level it is so large that the named shells are a poor description. Most metals' empty p shells aren't projected on, so their neighbours' counts and shares take in part of that weight.", "The remaining notes are on the crystal's structure and ground state.", "The crystal lies 33 meV per atom above another structure of this formula, one from OQMD in space group Cm."]}, "run_times": {"this_property": ["Our DFT code, r²SCAN single point with density of states, 2 runs (12 atoms, 7×7×7 k-mesh, 12×12×12 k-mesh for the density of states): 31 to 41 s each on 16 vCPUs (AMD EPYC).", "Of these, the runs added for the analysis of the shells (methods run: r²SCAN) used 8.3 vCPU-minutes.", "Of these, the runs added for the analysis of the Fermi level (methods run: r²SCAN) used 11 vCPU-minutes.", "A calculation may also rest on runs that weren't added for it."]}}